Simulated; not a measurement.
{"formula": "CaGeO3", "space_group": "Pnma", "property": "point defect", "of": {"defect": "interstitial Ca"}, "method": {"name": "HSE06 supercell at one k-point, with the atoms held where r²SCAN left them after a search in PBEsol, and corrected for its size", "program": "VASP 6.6.1, with our DFT code for the band gap and the permittivities, and pydefect 0.10.1 for the correction", "known_error": "This sort of defect wasn't checked systematically, but donors' levels deeper than 0.1 eV were 0.3 eV from measured ones on average, and anion vacancies' 0.5 eV."}, "notes": ["Charges from +2 to 0 were calculated, in a supercell of 80 atoms whose images lie 10.5 Å apart. There, at one mean-value k-point, away from Γ, VASP relaxed six defect structures with PBEsol, and then, with r²SCAN, the best at each charge that the defect held. A relaxation stops, often at its first step in the second functional, once it is predicted to gain under 4 meV more in the first or 8 meV in the second, and that gain is counted. One that runs out of steps may have up to 50 meV left. The size correction (after Kumagai and Oba) uses a static permittivity of 17.1 to 19.0 by axis.", "Only its likeliest places were calculated, so a lower one may have been missed. Only the nearest neighbours are listed, so longer bonds may be left out.", "The remaining notes are on the crystal's structure and ground state.", "A real form can lie above another if it is made at high pressure or temperature. DFT can also misrank two forms, as r²SCAN puts rutile above anatase, and hcp Co above bcc.", "The gap in r²SCAN is typically 20 to 30% too narrow, by our tests."], "caution": "Some of these results are doubtful; see the notes after them.", "values": {"host_band_gap_eV": 3.88, "stable_charges": [2, 1, 0], "further_charges_may_be_stable": true, "transition_levels": [{"charges": "+2/+1", "above_valence_band_eV": 3.8, "below_conduction_band_eV": 0.09, "kind": "shallow donor"}, {"charges": "+1/0", "above_valence_band_eV": 3.86, "below_conduction_band_eV": 0.02, "kind": "shallow donor"}]}, "structure": {"cell": {"a": 5.285, "b": 7.449, "c": 5.261}, "sites": [["Ca", "4c", 0.035, 0.25, 0.493], ["Ge", "4a", 0, 0, 0], ["O", "4c", 0.4882, 0.25, 0.5676], ["O", "8d", 0.2145, 0.5351, 0.7136]], "relaxed_in": "r²SCAN", "starting_structure": "a calculated one from the Materials Project"}, "ground_state": {"method": "r²SCAN", "program": "our DFT code", "energy_above_hull_meV_per_atom": 65, "magnetic_order": "none"}, "notes_on_the_results": {"notes": ["VASP then ran HSE06 on two of the defect's structures and on the perfect cell, with the atoms held. Those are the states that were stable in r²SCAN or might become so, and the hybrid hasn't tested any other charge. The valence-band top is the perfect cell's highest level, moved by r²SCAN's step from its k-point to the true top, and the gap of 3.9 eV is HSE06's by our DFT code.", "As the Fermi level rises through the gap, the defect's charge goes from +2 to +1, then 0. (+2/+1) is shallow: no deeper state of its electron was found, and a hydrogen-like model with a calculated band mass of 0.51 free-electron masses binds it by roughly 0.086 eV. (+1/0) is shallow: no deeper state of its electron was found, and a hydrogen-like model with a calculated band mass of 0.51 free-electron masses binds it by roughly 0.021 eV. No negative state was found to be stable in the gap.", "Counting from the valence-band top, the study from r²SCAN's energies, in the same gap, has (+2/+1) shallow, about 0.086 eV from the conduction-band bottom by a hydrogen-like model; (+1/0) shallow, about 0.021 eV from the conduction-band bottom by a hydrogen-like model.", "At a charge of +2, it has 6 O at 2.11 to 2.39 Å and 1 Ca at 2.29 Å, and one Ca atom has moved 1.0 Å away from it.", "In HSE06 some of the charge is in a band at a charge of +1, so that state is left out.", "No run was made at a negative charge, since the search stops where PBEsol shows no level of the defect's own for more electrons, so such a state isn't ruled out.", "These further numbers aren't settled. A state at a charge of +1 isn't counted, since some of the charge is in a band. If it is counted, then by HSE06's own states, at +2 and +1, (+2/+1) lies 0.27 eV inside the conduction band. The energy of so spread an electron depends on the cell. At its one k-point, the perfect crystal's lowest empty level lies 0.73 eV above the conduction-band bottom, and the electron gains up to 0.16 eV by exchange with itself.", "A shallow level's depth isn't the hybrid's own, since the model takes its mass and permittivity from the study in r²SCAN. HSE06 often makes so wide a gap too narrow, by a few tenths of an eV or, in the widest, by over 2 eV, so levels may lie further from one edge or both than is given, and one just inside the true gap may be missed.", "The remaining notes are on the crystal's structure and ground state.", "The crystal lies 65 meV per atom above another structure of this formula, one from the Materials Project in space group I4_1/a."]}, "run_times": {"this_property": ["Our DFT code, r²SCAN single point (20 atoms, 54 k-points): 9 s on 4 vCPUs (AMD EPYC).", "Our DFT code, HSE06 single point (20 atoms, 54 k-points): 46 s on 16 vCPUs (AMD EPYC).", "Our DFT code, r²SCAN single point with band energies (20 atoms, 96 k-points, bands at 4 k-points): 15 s on 4 vCPUs (AMD EPYC).", "Our DFT code, r²SCAN DFPT Γ-point phonons, permittivity and Born charges with their ground state (20 atoms, 72 k-points, further k-points of its own for the field's response): 61 s on 16 vCPUs (AMD EPYC).", "pydefect, finite-size charge corrections, 9 runs: 2 s each on 4 vCPUs, summing to 18 s.", "Its runs, timed or not, include those on the perfect crystal, and the semilocal search for the defect's structures."]}}